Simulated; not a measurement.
{"formula": "WMoB2", "space_group": "I4_1md", "property": "plasma frequency and Fermi velocity", "method": {"name": "r²SCAN", "program": "The DFT code and BoltzTraP2 26.3.1", "known_error": "In our tests on 28 metals, its plasma frequencies missed the measured ones by 13% in the median and were mostly too high, most of all in the magnets Fe and FeSn, at 1.7 and 2.6 times the measured."}, "notes": ["BoltzTraP2 interpolated the bands from 244 irreducible k-points. The sums over the Fermi surface are at 300 K, without spin–orbit coupling. The plasma frequency is Drude's, unscreened. All electrons are taken to have one mean free path λ, which isn't calculated. Correlations that make electrons heavier are left out."], "values": {"plasma_frequency_eV": 5.65, "rms_fermi_velocity_1e5_m_per_s": 6.51, "resistivity_times_mean_free_path_1e-16_ohm_m2": 10.6, "lowest_plasma_frequency_eV": 4.83, "highest_plasma_frequency_eV": 6.02, "resistivity_times_mean_free_path_along_best_axis_1e-16_ohm_m2": 9.4, "resistivity_times_mean_free_path_along_worst_axis_1e-16_ohm_m2": 14.4}, "structure": {"cell": {"a": 3.122, "c": 16.929}, "sites": [["W", "4a", 0, 0, 0], ["Mo", "4a", 0, 0, 0.3938], ["B", "4a", 0, 0, 0.5407], ["B", "4a", 0, 0, 0.8523]], "relaxed_in": "r²SCAN", "starting_structure": "a calculated one from the Open Quantum Materials Database"}, "ground_state": {"method": "r²SCAN", "program": "dft", "energy_above_hull_meV_per_atom": 0, "magnetic_order": "none"}, "notes_on_the_results": {"notes": ["The plasma frequency is 6.02 eV in the ab plane and 4.83 along c, with a root mean square of 5.65. On their own k-mesh, these sums have 0.30 states per eV and atom at the Fermi level.", "The resistivity times λ is 9.40 × 10⁻¹⁶ Ω m² in the ab plane and 14.4 along c, with a harmonic mean of 10.6."]}, "run_times": {"this_property": ["r²SCAN single point with band energies, 2 runs (8 atoms, 675 k-points): 13 s (bands at 108 k-points) and 22 s (bands at 244 k-points) on 4 vCPUs (AMD EPYC).", "r²SCAN single point with band energies (8 atoms, 675 k-points, bands at 320 k-points): 10 s on 16 vCPUs (AMD EPYC).", "BoltzTraP2, band interpolation and Boltzmann transport, 2 runs (8 atoms, 5 bands): 10 s (108 irreducible k-points) and 10 s (244 irreducible k-points) on 4 vCPUs (Intel Xeon).", "Together these used 6.3 vCPU-minutes."]}}